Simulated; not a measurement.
{"formula": "LiTl2BSe4", "space_group": "I-4", "property": "Bader charges", "method": {"name": "r²SCAN+rVV10, with Bader's analysis of the density", "program": "our DFT code", "known_error": "In our tests on over 100 crystals, our DFT code's and VASP's mean charges of an element differed by 0.01 e in the median, and by about 0.3 e at most, in perchlorates, where our DFT code's match a calculation with all the electrons."}, "notes": ["Sites are numbered by element in the order of the structure's list, and are given only where an element's atoms differ by 0.05 e or more.", "A Bader charge is not an oxidation state: in a salt it's usually smaller, and in an alloy it also counts how the atoms share the space.", "Our own script averages the atoms' charges, and gives any maximum of the density on a bond between two like atoms of a non-metal or metalloid to those atoms.", "The values leave out spin–orbit coupling.", "The remaining notes are on the crystal's structure and ground state.", "Without spin–orbit coupling, a narrow gap in r²SCAN+rVV10 of a compound of Sb, Te, Hg or Tl can be too wide as well as too narrow."], "structure": {"cell": {"a": 6.763, "c": 8.32}, "sites": [["Li", "2a", 0, 0, 0], ["Tl", "2b", 0, 0, 0.5], ["Tl", "2c", 0, 0.5, 0.25], ["B", "2d", 0, 0.5, 0.75], ["Se", "8g", 0.1763, 0.311, 0.8801]], "relaxed_in": "r²SCAN+rVV10", "starting_structure": "a calculated one from the Alexandria database"}, "values": {"mean_charges_e": {"Li": 0.89, "Tl": 0.64, "B": 0.89, "Se": -0.76}, "charges_of_unlike_sites_e": {"Tl1": 0.74, "Tl2": 0.54}, "mean_basin_volumes_Å3": {"Li": 4.1, "Tl": 26.7, "B": 6.5, "Se": 31.6}}, "ground_state": {"method": "r²SCAN+rVV10", "program": "our DFT code", "energy_above_hull_meV_per_atom": 51, "magnetic_order": "none"}, "run_times": {"this_property": ["Our DFT code, r²SCAN+rVV10 single point with Bader charges (8 atoms, 192 k-points): 16 s on 4 vCPUs (AMD EPYC)."]}}